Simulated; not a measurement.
{"formula": "LaCuSe2", "space_group": "P2_1/c", "property": "point defect", "of": {"defect": "Mn on Cu's site"}, "method": {"name": "HSE06 supercell at one k-point, with the atoms held where r²SCAN left them after a search in PBEsol, and corrected for its size", "program": "VASP 6.6.1, with our DFT code for the band gap and the permittivities, our DFT code for the step to the valence-band top, and pydefect 0.10.1 for the correction", "known_error": "Twelve levels of V to Ni in five semiconductors, none an oxide or halide, lay 0.2 eV too near the valence band on average and up to 0.75. Any check of this hybrid's levels against measurement, here or in the notes, used r²SCAN's step from the supercell's highest filled level to the valence-band top. None was repeated with the hybrid's own step, which is used here. That step is calculated in our DFT code, and is taken to be the same in VASP."}, "notes": ["Charges from +4 to 0 were calculated, in a supercell of 48 atoms whose images lie 10.2 Å apart. There, at one mean-value k-point, away from Γ, VASP relaxed 31 defect structures with PBEsol, and then, with r²SCAN, the best at each charge that the defect held. A relaxation stops, often at its first step in the second functional, once it is predicted to gain under 4 meV more in the first or 8 meV in the second, and that gain is counted. One that runs out of steps may have up to 50 meV left. The size correction (after Kumagai and Oba) uses a static permittivity of 17 to 21 by axis.", "Only the nearest neighbours are listed, so longer bonds may be left out.", "The remaining notes are on the crystal's structure and ground state.", "r²SCAN puts Cu's and Ag's filled d levels too high, so such a compound's gap is typically 0.6 to 1.1 eV too narrow, and can close."], "structure": {"cell": {"a": 6.853, "b": 7.596, "c": 7.24, "beta": 97.26}, "sites": [["La", "4e", 0.191, 0.0503, 0.2999], ["Cu", "4e", 0.4314, 0.6571, 0.452], ["Se", "4e", 0.0901, 0.7249, 0.4985], ["Se", "4e", 0.4088, 0.1144, 0.7229]], "relaxed_in": "r²SCAN", "starting_structure": "a measured one from the Crystallography Open Database"}, "values": {"host_band_gap_eV": 1.72, "stable_charges": [1, 0], "further_charges_may_be_stable": true, "transition_levels": [{"charges": "+1/0", "above_valence_band_eV": 1.53, "below_conduction_band_eV": 0.19}]}, "ground_state": {"method": "r²SCAN", "program": "our DFT code", "energy_above_hull_meV_per_atom": 0, "magnetic_order": "none"}, "notes_on_the_results": {"notes": ["VASP then ran HSE06 on three of the defect's structures and on the perfect cell, with the atoms held. Those are the states that were stable in r²SCAN or might become so, with any other spin that lay lowest in PBEsol but that neither of the two could hold, and the hybrid hasn't tested any other charge. The valence-band top is the perfect cell's highest level, moved by HSE06's own step from its k-point to the true top, and the gap of 1.7 eV is HSE06's by our DFT code. The step from the perfect cell's highest filled level to the valence-band top is 0.35 eV, by two HSE06 runs in our DFT code on r²SCAN's structures: the perfect supercell at its one k-point, and the crystal's own cell on a k-mesh. Having only one k-point shifts that level, usually downwards through the exact exchange, and counting the step from it cancels that error.", "As the Fermi level rises through the gap, the defect's charge goes from +1 to 0. (+1/0) lies 1.53 eV above the valence-band top and 0.19 eV below the conduction-band bottom. No negative state was found to be stable in the gap.", "Counting from the valence-band top, the study from r²SCAN's energies, in the same gap, has (+1/0) at 1.42 eV.", "At a charge of +1, with five unpaired electrons and 96% of the atoms' spin on one Mn, it has 4 Se at 2.46 to 2.58 Å, where Cu had 4 Se at 2.46 to 2.64 Å and 1 Cu at 2.63 Å (of which 1 Cu is now 3.46 Å away and 1 Se is now 3.74 Å away), and lies 1.2 Å off the site. At a charge of 0, with four unpaired electrons and 93% of the atoms' spin on one Mn, it has 4 Se at 2.44 to 2.59 Å, where Cu had 4 Se at 2.46 to 2.64 Å and 1 Cu at 2.63 Å (of which 1 Cu is now 3.43 Å away and 1 Se is now 3.77 Å away), and lies 1.3 Å off the site.", "In HSE06 some of the charge is in a band at a charge of +4, so that state is left out.", "Where Mn has a partly filled d or f shell, its levels are less sure, since its structures and spins come from semilocal functionals, and a hybrid too can misplace such a shell. Much of the conduction-band bottom lies on La, whose 4f levels r²SCAN misplaces, so the defect's levels are less sure than usual. No run was made at a negative charge, since the search stops where PBEsol shows no level of the defect's own for more electrons, so such a state isn't ruled out."]}, "run_times": {"this_property": ["Our DFT code, r²SCAN single point (16 atoms, 36 k-points): 19 s on 4 vCPUs (AMD EPYC).", "Our DFT code, HSE06 single point with band energies (16 atoms, 40 k-points, bands at 1 k-point): 4.7 min on 16 vCPUs (AMD EPYC).", "Our DFT code, r²SCAN single point with band energies (16 atoms, 60 k-points, bands at 4 k-points): 26 s on 4 vCPUs (AMD EPYC).", "Our DFT code, r²SCAN DFPT Γ-point phonons, permittivity and Born charges with their ground state (16 atoms, 60 k-points, further k-points of its own for the field's response): 4.2 min on 16 vCPUs (AMD EPYC).", "pydefect, finite-size charge corrections, 32 runs: 2 to 4 s each on 4 vCPUs, summing to 79 s.", "Our DFT code, HSE06 single point of the perfect supercell for the step to the valence-band top (48 atoms, 1 k-point): 22 s on 16 vCPUs (Intel Xeon).", "Our DFT code, HSE06 single point with band edges for the step to the valence-band top (16 atoms, 64 k-points): 80 s on 16 vCPUs (Intel Xeon).", "Its runs, timed or not, include those on the perfect crystal, and the semilocal search for the defect's structures."]}}